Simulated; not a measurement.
{"formula": "BaSm2Ti4O12", "space_group": "Pm", "property": "relaxed structure and ground state", "method": {"name": "PBEsol", "program": "Our DFT code and perhaps", "in_general": "The crystal is relaxed with density functional theory in our DFT code, a plane-wave PAW code, using PBEsol, a GGA functional, with spin. DFT starts from a learned potential's guess (PET-MAD or PET-OMat) where that lies near the starting structure, and from the starting structure too where the guess goes far. A few collinear magnetic orders are tried wherever a moment survives, and the relaxation keeps the starting symmetry unless such an order lowers it. All this is at 0 K, for perfectly ordered crystals, without zero-point energy, spin–orbit coupling, a Hubbard U or long-range dispersion forces.", "caveats": ["Sm's empty 4f level may really lie below the conduction band, and narrow the gap.", "Holding 4f in the core can leave false steps in formation energy against La and Lu, which keep it in the valence. We haven't measured them in PBEsol. A frozen 4f shell overstates the lanthanides' contraction. In our r²SCAN tests against measured cells, insulators' volumes were typically 2% too large with Pr or Nd and 1 to 2% too small with Dy to Tm, against 0.5% too large with Y, La or Lu.", "The real crystal is orthorhombic, with some Ba and some vacancies on the Sm sites at random. This is an ordered model of it.", "Our PAW files hold the 4f electrons of Sm in the core, as those of a trivalent ion, so its 4f moments and levels are left out unless a method treats that shell by name."]}, "notes": ["Sm is calculated as trivalent, with its 4f electrons held in the core, so their moment and levels are left out. Its PAW file is pslibrary's, regenerated by Quantum ESPRESSO 7.5's atomic code with an added f projector that was set by agreement with VASP.", "Holding 4f in the core can leave false steps in formation energy against La and Lu, which keep it in the valence. We haven't measured them in PBEsol. A frozen 4f shell overstates the lanthanides' contraction. In our r²SCAN tests against measured cells, insulators' volumes were typically 2% too large with Pr or Nd and 1 to 2% too small with Dy to Tm, against 0.5% too large with Y, La or Lu. Sm's empty 4f level may really lie below the conduction band, and narrow the gap."], "structure": {"cell": {"a": 12.135, "b": 7.588, "c": 22.315, "beta": 90.35}, "sites": [["Ba", "1a", 0.0008, 0, -0.0014], ["Ba", "1a", 0.1031, 0, 0.2686], ["Ba", "1a", 0.2981, 0, 0.6431], ["Ba", "1a", 0.6158, 0, 0.1525], ["Ba", "1a", 0.8031, 0, 0.76], ["Ba", "1b", 0.1162, 0.5, 0.2542], ["Ba", "1b", 0.3038, 0.5, 0.6315], ["Ba", "1b", 0.5984, 0.5, 0.1352], ["Ba", "1b", 0.7977, 0.5, 0.7486], ["Sm", "1a", 0.1146, 0, 0.8241], ["Sm", "1a", 0.2022, 0, 0.4539], ["Sm", "1a", 0.301, 0, 0.0727], ["Sm", "1a", 0.4001, 0, 0.9052], ["Sm", "1a", 0.5137, 0, 0.4044], ["Sm", "1a", 0.5993, 0, 0.5696], ["Sm", "1a", 0.709, 0, 0.956], ["Sm", "1a", 0.7867, 0, 0.3218], ["Sm", "1a", 0.8998, 0, 0.4991], ["Sm", "1b", 0.0125, 0.5, 0.9944], ["Sm", "1b", 0.0999, 0.5, 0.8253], ["Sm", "1b", 0.2092, 0.5, 0.4404], ["Sm", "1b", 0.2881, 0.5, 0.0758], ["Sm", "1b", 0.4066, 0.5, 0.8941], ["Sm", "1b", 0.612, 0.5, 0.5726], ["Sm", "1b", 0.7062, 0.5, 0.9421], ["Sm", "1b", 0.797, 0.5, 0.3253], ["Sm", "1b", 0.8966, 0.5, 0.4897], ["Ti", "2c", 0.0011, 0.2495, 0.3848], ["Ti", "2c", 0.0404, 0.2494, 0.7084], ["Ti", "2c", 0.0847, 0.251, 0.1165], ["Ti", "2c", 0.1035, 0.2549, 0.5541], ["Ti", "2c", 0.2056, 0.2493, 0.9456], ["Ti", "2c", 0.3079, 0.2485, 0.3427], ["Ti", "2c", 0.3178, 0.2458, 0.783], ["Ti", "2c", 0.3625, 0.2484, 0.1893], ["Ti", "2c", 0.404, 0.2559, 0.5105], ["Ti", "2c", 0.5044, 0.2516, 0.0117], ["Ti", "2c", 0.5407, 0.2494, 0.6862], ["Ti", "2c", 0.5814, 0.254, 0.2874], ["Ti", "2c", 0.6038, 0.2435, 0.8405], ["Ti", "2c", 0.695, 0.2602, 0.4486], ["Ti", "2c", 0.8027, 0.256, 0.0588], ["Ti", "2c", 0.818, 0.2541, 0.6105], ["Ti", "2c", 0.8631, 0.2524, 0.2123], ["Ti", "2c", 0.9023, 0.2502, 0.8815], ["O", "1a", 0.0301, 0, 0.4004], ["O", "1a", 0.0394, 0, 0.7277], ["O", "1a", 0.1027, 0, 0.0975], ["O", "1a", 0.0758, 0, 0.5384], ["O", "1a", 0.2292, 0, 0.9694], ["O", "1a", 0.2668, 0, 0.35], ["O", "1a", 0.2932, 0, 0.7704], ["O", "1a", 0.3904, 0, 0.1678], ["O", "1a", 0.4362, 0, 0.5012], ["O", "1a", 0.4609, 0, 1.0064], ["O", "1a", 0.5159, 0, 0.6719], ["O", "1a", 0.6131, 0, 0.2736], ["O", "1a", 0.6401, 0, 0.8435], ["O", "1a", 0.6824, 0, 0.4712], ["O", "1a", 0.8144, 0, 0.0514], ["O", "1a", 0.8014, 0, 0.5881], ["O", "1a", 0.8582, 0, 0.2225], ["O", "1a", 0.8716, 0, 0.8886], ["O", "1b", 0.0185, 0.5, 0.7235], ["O", "1b", 0.1129, 0.5, 0.1238], ["O", "1b", 0.1345, 0.5, 0.5535], ["O", "1b", 0.1899, 0.5, 0.9233], ["O", "1b", 0.3125, 0.5, 0.3472], ["O", "1b", 0.3031, 0.5, 0.807], ["O", "1b", 0.359, 0.5, 0.1741], ["O", "1b", 0.3645, 0.5, 0.5099], ["O", "1b", 0.5353, 0.5, -0.0049], ["O", "1b", 0.5413, 0.5, 0.6697], ["O", "1b", 0.6004, 0.5, 0.3028], ["O", "1b", 0.5806, 0.5, 0.8563], ["O", "1b", 0.7303, 0.5, 0.4265], ["O", "1b", 0.7661, 0.5, 0.0482], ["O", "1b", 0.791, 0.5, 0.6243], ["O", "1b", 0.8927, 0.5, 0.2303], ["O", "1b", 0.9393, 0.5, 0.8953], ["O", "1b", 0.9589, 0.5, 0.3892], ["O", "2c", 0.0205, 0.2302, 0.1893], ["O", "2c", 0.0549, 0.2168, 0.9153], ["O", "2c", 0.0741, 0.288, 0.4678], ["O", "2c", 0.1233, 0.2439, 0.6416], ["O", "2c", 0.1426, 0.2938, 0.3554], ["O", "2c", 0.1573, 0.3044, 0.0245], ["O", "2c", 0.1602, 0.2679, 0.7661], ["O", "2c", 0.2437, 0.2346, 0.1312], ["O", "2c", 0.252, 0.1852, 0.8674], ["O", "2c", 0.2542, 0.1962, 0.5407], ["O", "2c", 0.2778, 0.2396, 0.2548], ["O", "2c", 0.3225, 0.2348, 0.4301], ["O", "2c", 0.3616, 0.2882, 0.9647], ["O", "2c", 0.3857, 0.2732, 0.7103], ["O", "2c", 0.436, 0.2799, 0.0835], ["O", "2c", 0.4467, 0.2251, 0.8334], ["O", "2c", 0.4558, 0.2008, 0.3319], ["O", "2c", 0.4632, 0.2581, 0.5874], ["O", "2c", 0.5164, 0.2702, 0.2113], ["O", "2c", 0.5473, 0.2865, 0.4745], ["O", "2c", 0.5778, 0.2133, 0.9281], ["O", "2c", 0.6246, 0.2522, 0.7544], ["O", "2c", 0.6461, 0.2037, 0.0415], ["O", "2c", 0.6586, 0.1926, 0.3695], ["O", "2c", 0.6605, 0.2297, 0.6313], ["O", "2c", 0.7409, 0.2688, 0.2641], ["O", "2c", 0.7452, 0.3123, 0.528], ["O", "2c", 0.7565, 0.3061, 0.856], ["O", "2c", 0.7798, 0.2635, 0.1435], ["O", "2c", 0.8311, 0.2651, 0.9683], ["O", "2c", 0.8574, 0.2139, 0.43], ["O", "2c", 0.8865, 0.2279, 0.6842], ["O", "2c", 0.9331, 0.2233, 0.3112], ["O", "2c", 0.9433, 0.2756, 0.5615], ["O", "2c", 0.9584, 0.2906, 0.0665], ["O", "2c", 0.959, 0.2466, 0.8061]], "relaxed_in": "PBEsol", "starting_structure": "a guess, made by putting Sm into the structure of BaNd2Ti4O12 from the Crystallography Open Database", "before_relaxation": {"space_group": "Pm", "cell": {"a": 12.166, "b": 7.673, "c": 22.281, "beta": 90}, "sites": [["Ba", "1a", 0, 0, 0], ["Ba", "1a", 0.108, 0, 0.2588], ["Ba", "1a", 0.291, 0, 0.6445], ["Ba", "1a", 0.615, 0, 0.1445], ["Ba", "1a", 0.798, 0, 0.7588], ["Ba", "1b", 0.115, 0.5, 0.2521], ["Ba", "1b", 0.298, 0.5, 0.6378], ["Ba", "1b", 0.608, 0.5, 0.1378], ["Ba", "1b", 0.791, 0.5, 0.7521], ["Sm", "1a", 0.11, 0, 0.8262], ["Sm", "1a", 0.201, 0, 0.4522], ["Sm", "1a", 0.297, 0, 0.0684], ["Sm", "1a", 0.402, 0, 0.901], ["Sm", "1a", 0.504, 0, 0.401], ["Sm", "1a", 0.609, 0, 0.5684], ["Sm", "1a", 0.705, 0, 0.9522], ["Sm", "1a", 0.796, 0, 0.3262], ["Sm", "1a", 0.906, 0, 0.5], ["Sm", "1b", 0.004, 0.5, 0.9956], ["Sm", "1b", 0.109, 0.5, 0.8282], ["Sm", "1b", 0.205, 0.5, 0.4444], ["Sm", "1b", 0.296, 0.5, 0.0704], ["Sm", "1b", 0.406, 0.5, 0.8966], ["Sm", "1b", 0.61, 0.5, 0.5704], ["Sm", "1b", 0.701, 0.5, 0.9444], ["Sm", "1b", 0.797, 0.5, 0.3282], ["Sm", "1b", 0.902, 0.5, 0.4956], ["Ti", "2c", 0.004, 0.265, 0.3826], ["Ti", "2c", 0.0379, 0.252, 0.7091], ["Ti", "2c", 0.088, 0.263, 0.1119], ["Ti", "2c", 0.103, 0.259, 0.5574], ["Ti", "2c", 0.203, 0.25, 0.9483], ["Ti", "2c", 0.303, 0.241, 0.3392], ["Ti", "2c", 0.318, 0.237, 0.7847], ["Ti", "2c", 0.3681, 0.248, 0.1875], ["Ti", "2c", 0.402, 0.235, 0.514], ["Ti", "2c", 0.504, 0.235, 0.014], ["Ti", "2c", 0.5379, 0.248, 0.6875], ["Ti", "2c", 0.588, 0.237, 0.2847], ["Ti", "2c", 0.603, 0.241, 0.8392], ["Ti", "2c", 0.703, 0.25, 0.4483], ["Ti", "2c", 0.803, 0.259, 0.0574], ["Ti", "2c", 0.818, 0.263, 0.6119], ["Ti", "2c", 0.8681, 0.252, 0.2091], ["Ti", "2c", 0.902, 0.265, 0.8826], ["O", "1a", 0.03, 0, 0.3713], ["O", "1a", 0.047, 0, 0.7303], ["O", "1a", 0.079, 0, 0.1013], ["O", "1a", 0.104, 0, 0.5483], ["O", "1a", 0.225, 0, 0.9703], ["O", "1a", 0.272, 0, 0.3413], ["O", "1a", 0.287, 0, 0.7773], ["O", "1a", 0.402, 0, 0.1603], ["O", "1a", 0.421, 0, 0.4913], ["O", "1a", 0.485, 0, 0.9913], ["O", "1a", 0.504, 0, 0.6603], ["O", "1a", 0.619, 0, 0.2773], ["O", "1a", 0.634, 0, 0.8413], ["O", "1a", 0.681, 0, 0.4703], ["O", "1a", 0.802, 0, 0.0483], ["O", "1a", 0.827, 0, 0.6013], ["O", "1a", 0.859, 0, 0.2303], ["O", "1a", 0.876, 0, 0.8713], ["O", "1b", 0.004, 0.5, 0.7363], ["O", "1b", 0.119, 0.5, 0.1193], ["O", "1b", 0.134, 0.5, 0.5553], ["O", "1b", 0.181, 0.5, 0.9263], ["O", "1b", 0.302, 0.5, 0.3483], ["O", "1b", 0.327, 0.5, 0.7953], ["O", "1b", 0.359, 0.5, 0.1663], ["O", "1b", 0.376, 0.5, 0.5253], ["O", "1b", 0.53, 0.5, 0.0253], ["O", "1b", 0.547, 0.5, 0.6663], ["O", "1b", 0.579, 0.5, 0.2953], ["O", "1b", 0.604, 0.5, 0.8483], ["O", "1b", 0.725, 0.5, 0.4263], ["O", "1b", 0.772, 0.5, 0.0553], ["O", "1b", 0.787, 0.5, 0.6193], ["O", "1b", 0.902, 0.5, 0.2363], ["O", "1b", 0.921, 0.5, 0.9053], ["O", "1b", 0.985, 0.5, 0.4053], ["O", "2c", 0.032, 0.237, 0.1903], ["O", "2c", 0.055, 0.214, 0.9223], ["O", "2c", 0.072, 0.252, 0.4703], ["O", "2c", 0.119, 0.214, 0.6493], ["O", "2c", 0.145, 0.28, 0.3553], ["O", "2c", 0.146, 0.32, 0.0213], ["O", "2c", 0.163, 0.287, 0.7653], ["O", "2c", 0.243, 0.213, 0.1313], ["O", "2c", 0.26, 0.18, 0.8753], ["O", "2c", 0.261, 0.22, 0.5413], ["O", "2c", 0.287, 0.286, 0.2473], ["O", "2c", 0.334, 0.248, 0.4263], ["O", "2c", 0.351, 0.286, 0.9743], ["O", "2c", 0.374, 0.263, 0.7063], ["O", "2c", 0.439, 0.249, 0.0873], ["O", "2c", 0.452, 0.244, 0.8263], ["O", "2c", 0.454, 0.244, 0.3263], ["O", "2c", 0.467, 0.249, 0.5873], ["O", "2c", 0.532, 0.263, 0.2063], ["O", "2c", 0.555, 0.286, 0.4743], ["O", "2c", 0.572, 0.248, 0.9263], ["O", "2c", 0.619, 0.286, 0.7473], ["O", "2c", 0.645, 0.22, 0.0413], ["O", "2c", 0.646, 0.18, 0.3753], ["O", "2c", 0.663, 0.213, 0.6313], ["O", "2c", 0.743, 0.287, 0.2653], ["O", "2c", 0.76, 0.32, 0.5213], ["O", "2c", 0.761, 0.28, 0.8553], ["O", "2c", 0.787, 0.214, 0.1493], ["O", "2c", 0.834, 0.252, 0.9703], ["O", "2c", 0.851, 0.214, 0.4223], ["O", "2c", 0.874, 0.237, 0.6903], ["O", "2c", 0.939, 0.251, 0.3093], ["O", "2c", 0.952, 0.256, 0.5703], ["O", "2c", 0.954, 0.256, 0.0703], ["O", "2c", 0.967, 0.251, 0.8093]]}}, "values": {"volume_Å3_per_atom": 12.02, "density_g_per_cm3": 5.98, "formation_energy_eV_per_atom": -3.305, "band_gap_eV": 2.3, "least_direct_gap_eV": 2.3, "magnetic_order_without_4f_moments": "none"}, "notes_on_the_results": {"notes": ["Relaxed BaSm₂Ti₄O₁₂: space group Pm, 171 atoms in the primitive cell, 12.02 Å³ per atom, 5.98 g/cm³", "Neighbours: Ba1 has 12 O at 2.52 to 3.04 Å [distorted BaO₁₂ cuboctahedron]. Ba2 and Ba7 have 11 O at 2.65 to 3.14 Å. Ba3 and Ba9 have 10 O at 2.72 to 3.07 Å [2 more O at 3.56 to 3.59 Å]. Ba4 has 12 O (8 at 2.70 to 2.94 and 4 at 3.31 to 3.41 Å) [2 more O at 3.55 Å]. Ba5, Ba6 and Ba8 have 11 O at 2.63 to 3.32 Å [more O from 3.45 Å]. Sm1, Sm4, Sm15 and Sm18 have 10 O at 2.33 to 2.83 Å [more O from 3.21 Å]. Sm2, Sm7 and Sm12 have 9 O at 2.35 to 2.70 Å [more O from 3.02 Å]. Sm3, Sm11 and Sm17 have 10 O (8 at 2.32 to 2.69 and 2 at 2.99 to 3.08 Å) [more O from 3.16 Å]. Sm5 has 10 O at 2.33 to 2.98 Å [2 more O at 3.16 to 3.23 Å]. Sm6, Sm9 and Sm14 have 8 O at 2.28 to 2.74 Å [4 more O at 3.09 to 3.12 Å]. Sm8 and Sm13 have 10 O (8 at 2.35 to 2.47 and 2 at 3.03 to 3.09 Å) [more O from 3.43 Å]. Sm10 has 10 O (5 at 2.36 to 2.39 and 5 at 2.68 to 2.89 Å) [1 more O at 3.13 Å]. Sm16 has 10 O (9 at 2.39 to 2.69 and 1 at 3.02 Å) [2 more O at 3.24 Å]. Ti1, Ti4 to Ti7, Ti9, Ti10, Ti12 to Ti16 and Ti18 have 6 O at 1.82 to 2.13 Å [TiO₆ octahedron, uneven bonds, angles 77 to 105°]. Ti2, Ti3, Ti11 and Ti17 have 6 O (5 at 1.81 to 1.99 and 1 at 2.28 to 2.40 Å) [TiO₆ octahedron, uneven bonds, angles 73 to 108°]. Ti8 has 6 O (5 at 1.79 to 1.98 and 1 at 2.54 Å). O1 and O27 have 2 Ti at 1.96 Å (149 to 151° apart), 2 Sm (1 at 2.39 to 2.40 and 1 at 2.72 to 2.74 Å) and 1 Ba at 3.08 to 3.21 Å. O2, O6 to O8, O11, O12, O19, O20, O26, O28, O32 to O34 and O71 have 2 Ti at 1.91 to 1.99 Å (145 to 158° apart), 1 Sm at 2.33 to 2.50 Å and 1 Ba at 2.68 to 3.00 Å. O3, O13, O15 and O21 have 2 Ti at 1.90 to 1.96 Å (152 to 167° apart), 1 Sm at 2.47 to 2.69 Å and 1 Ba at 2.52 to 2.73 Å. O4, O9, O10, O16, O24, O30, O31, O36, O43 to O45, O52, O61 to O63 and O70 have 2 Ti at 1.89 to 2.10 Å (Ti–O–Ti 140 to 156°) and 2 Sm at 2.28 to 2.57 Å. O5 has 2 Ti at 1.98 Å (145° apart), 2 Sm at 2.46 and 2.53 Å and 1 Ba at 2.85 Å. O14 and O22 have 2 Ti at 1.98 to 2.04 Å (149 to 150° apart) and 3 Sm at 2.42 to 2.71 Å. O17, O18 and O59 have 2 Ti at 1.88 to 1.98 Å (155 to 166° apart), 1 Sm at 2.38 to 2.58 Å and 2 Ba at 2.90 to 3.32 Å. O23 and O25 have 2 Ti at 1.91 to 1.94 Å (160 to 173° apart), 1 Sm at 2.35 to 2.43 Å and 1 Ba at 3.04 to 3.15 Å. O29 and O53 have 2 Ti at 1.85 to 1.91 Å (145 to 155° apart) and 1 Sm at 2.33 to 2.43 Å. O35, O48 and O60 have 2 Ti at 1.89 to 2.11 Å (148 to 155° apart) and 3 Sm (2 at 2.37 to 2.51 and 1 at 2.98 to 3.04 Å). O37, O40, O47, O50, O55, O58, O65 and O68 have 2 Ti at 1.79 to 1.99 Å (129 to 139° apart) and 2 Ba at 2.63 to 2.94 Å. O38 has 2 Ti at 1.96 and 2.01 Å (165° apart), 1 Ba at 2.57 Å and 3 Sm (1 at 2.72, 1 at 2.83 and 1 at 2.99 Å). O39 and O57 have 2 Ti at 1.97 to 2.09 Å (158° apart) and 3 Sm (1 at 2.35 to 2.38 and 2 at 2.69 to 2.74 Å). O41 has 2 Ti at 1.87 and 2.06 Å (156° apart), 1 Sm at 2.58 Å and 2 Ba at 2.76 and 2.99 Å. O42 has 2 Ti at 1.91 and 2.28 Å, 3 Sm (1 at 2.39, 1 at 2.45 and 1 at 3.08 Å) and 1 Ba at 3.04 Å. O46 and O64 have 2 Ti at 1.90 to 1.99 Å (151 to 152° apart), 1 Sm at 2.50 to 2.52 Å and 2 Ba (1 at 2.78 to 2.86 and 1 at 3.13 to 3.21 Å). O49 and O67 have 2 Ti at 1.96 to 2.05 Å (155° apart) and 3 Sm (1 at 2.29 to 2.32, 1 at 2.59 to 2.60 and 1 at 3.03 to 3.09 Å). O51 and O69 have 2 Ti (1 at 1.82 to 1.85 and 1 at 2.37 to 2.54 Å), 2 Sm at 2.46 to 2.69 Å and 2 Ba (1 at 2.82 to 2.84 and 1 at 3.32 to 3.41 Å). O54 and O72 have 2 Ti (1 at 1.82 to 1.85 and 1 at 2.39 to 2.40 Å), 2 Sm at 2.59 to 2.69 Å and 2 Ba at 2.85 to 3.07 Å. O56 has 2 Ti at 1.90 and 1.93 Å (165° apart) and 2 Sm at 2.71 and 2.83 Å. O66 has 2 Ti at 2.05 and 2.13 Å (165° apart), 3 Sm (1 at 2.41, 1 at 2.51 and 1 at 2.89 Å) and 1 Ba at 2.95 Å. The shortest Sm–Ti distance is 3.11 Å, Ba–Ti 3.34 Å, Ti–Ti 3.43 Å, Ba–Sm 3.66 Å, Sm–Sm 3.78 Å and Ba–Ba 3.80 Å.", "DFT ends in this structure both from the starting structure and from a learned potential's guess.", "Formation energy: −3.305 eV per atom, from bcc Ba (space group Im-3m), rhombohedral Sm (space group R-3m), ω-Ti (space group P6/mmm; PBEsol puts this form 14 meV per atom lower than hcp Ti) and O₂ molecules.", "Magnetism: no moments survive from a start with parallel spins. Sm's 4f moment is left out, since its 4f electrons are held in the core.", "Band gap (PBEsol): 2.30 eV, direct, at Γ."]}, "run_times": {"this_calculation": ["The learned potential PET-OMat, first guess at the structure, which DFT may not use (171 atoms): 76 s on 4 vCPUs (AMD EPYC).", "Our DFT code, PBEsol single point, 3 runs (171 atoms): from 14 min (6 k-points, spin-polarised) to 21 min (24 k-points) on 16 vCPUs (Intel Xeon), summing to 55 min.", "Our DFT code, PBEsol single point (171 atoms, 6 k-points, spin-polarised): 1.8 h on 32 vCPUs (Intel Xeon).", "Our DFT code, PBEsol relaxation, 2 runs (171 atoms): 45 min (6 k-points, 14 steps) and 4.6 h (8 k-points, spin-polarised, 13 steps) on 16 vCPUs (Intel Xeon).", "Our DFT code, PBEsol relaxation, unfinished (171 atoms, 8 k-points, spin-polarised): 5.0 h on 16 vCPUs (Intel Xeon).", "Our DFT code, PBEsol single point with band energies, 2 runs (171 atoms, 6 k-points): 23 min (bands at 11 k-points) and 67 min (bands at 42 k-points) on 16 vCPUs (Intel Xeon).", "Together these used 261 vCPU-hours."]}}